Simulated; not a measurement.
{"formula": "Rb2Mn3Se4", "space_group": "Ibam", "property": "magnetic ordering temperature, exchange couplings and magnons", "method": {"name": "r²SCAN linear response, with a classical Monte Carlo", "program": "The DFT code and UppASD 6.0.2"}, "notes": ["These values belong to the calculated collinear order, which may well not be the real one, and another order would have others.", "The spins are turned slightly, with all the electrons free to relax, and the energy is mapped on E = −Σ J e·e over pairs of unit vectors, so a positive J favours parallel spins.", "The model leaves out anisotropy, which can hold a collinear order against a small gain.", "The Curie–Weiss temperature is much rougher than an ordering temperature, and can have the wrong sign where couplings compete.", "A coupling's neighbours are the number of such pairs that an atom of its first site has, on average.", "With the same couplings, quantum spins S would have mean-field and Curie–Weiss temperatures (S + 1)/S times as large as these classical ones.", "An element's sites are numbered as they come in the structure.", "The remaining notes are on the crystal's structure and ground state.", "Without a U, the gap in r²SCAN+rVV10 of a compound with moments on an open d shell can be several times too narrow.", "r²SCAN+rVV10 can choose the wrong magnetic order, or give one to a crystal that really has none."], "caution": "Some of these results are doubtful; see the notes after them.", "structure": {"cell": {"a": 5.946, "b": 11.679, "c": 14.033}, "sites": [["Rb", "8j", 0.2346, 0.3782, 0], ["Mn", "4a", 0, 0, 0.25], ["Mn", "8g", 0, 0.2601, 0.25], ["Se", "16k", 0.2309, 0.1308, 0.1451]], "relaxed_in": "r²SCAN+rVV10", "starting_structure": "a calculated one from the Materials Project"}, "values": {"neel_temperature_K": 199, "mean_field_temperature_K": 888, "curie_weiss_temperature_K": -1370, "model_keeps_the_order": false, "magnon_bandwidth_meV": null, "mean_spins_with_what_they_induce_μB": {"Mn1": 4.83, "Mn2": 4.73}, "chief_couplings": [{"pair": "Mn2–Mn2", "distance_Å": 2.98, "neighbours": 2, "spins": "opposed", "J_meV": -107.4}, {"pair": "Mn2–Mn2", "distance_Å": 7.02, "neighbours": 2, "spins": "opposed", "J_meV": -2.1}, {"pair": "Mn1–Mn2", "distance_Å": 3.04, "neighbours": 2, "spins": "opposed", "J_meV": -99.0}, {"pair": "Mn1–Mn2", "distance_Å": 4.09, "neighbours": 4, "spins": "parallel", "J_meV": -26.1}]}, "ground_state": {"method": "r²SCAN+rVV10", "program": "dft", "energy_above_hull_meV_per_atom": 0, "magnetic_order": "antiferromagnetic"}, "notes_on_the_results": {"notes": ["In this calculation it is an insulator.", "All of one atom's couplings add up to: Mn1 +95.1, Mn2 +257 meV. In such a sum each counts as positive where it favours this order. The model fades them out between 7 and 14 Å, and each sum is of the faded ones, though the chief couplings are given whole. In the model, parallel spins lie 279 meV per spin above this order, with the structure held.", "Cooled in UppASD, the model ends in a spiral or canted state, 0.37 meV per spin below this order. That gain is 0.4% of the cooled state's energy. In that state the Mn1–Mn2 pairs at 3.04 Å that are opposed in this order have a mean cosine of −0.93, and the Mn1–Mn2 pairs at 4.09 Å that are parallel in this order have a mean cosine of +0.78.", "In a classical Monte Carlo (UppASD) the cooled state orders at 199 K, against 888 K in mean field. That state isn't the collinear order that was calculated, but is nearly level with it and has no net moment either, so its temperatures are taken for the crystal's.", "The response is on a k-mesh of 45 points, with a smearing of 0.05 eV.", "For Cr, Mn, Fe and Ni, r²SCAN's couplings are usually too strong (judging by Alaei et al., arXiv:2504.15764). Classical spins order too low, which partly hides that in the temperature."]}, "run_times": {"this_property": ["r²SCAN single point (18 atoms, 45 k-points, spin-polarised, light settings): 56 s on 4 vCPUs (AMD EPYC).", "r²SCAN single point with exchange couplings (18 atoms, 45 k-points, spin-polarised): 7.4 min on 16 vCPUs (Intel Xeon).", "UppASD, classical Heisenberg Monte Carlo temperature scan with the model's ground state (6 spins and 388 couplings per cell, supercells of some thousands of spins): 4.2 min on 2 vCPUs (AMD EPYC).", "Together these used 2.2 vCPU-hours."]}}